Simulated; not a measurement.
{"formula": "CdInF3", "space_group": "C2/m", "property": "one free layer's structure and bands, and the energy to peel it off the crystal", "method": {"name": "r²SCAN+rVV10, with HSE06 for the gap that is marked so", "program": "dft", "known_error": "In our tests its exfoliation energies lay within the wide scatter of measurements for three crystals and 35% under the one measurement for a fourth, the gaps of 11 monolayers were on average a fifth narrower than tunnelling spectra give on a substrate (which itself narrows them), and the ionisation energies of three dichalcogenides were within 0.15 eV of the usual values on a substrate, so that with the narrow gaps their affinities came out 0.4 to 0.6 eV too large, while wide-gap BN's ionisation energy was 1.5 eV too small. Those tests were all without HSE06."}, "notes": ["Here k is in the reciprocal vectors of the layer's cell.", "The layer's values leave out spin–orbit coupling.", "The layer was relaxed with about 14 Å of vacuum between its images, keeping its symmetry, and wasn't tested for distortions or unstable vibrations. Its cell is converged to about 0.3% by its stress, with any steps made between relaxations in fixed cells.", "The space group and the ground state are the bulk crystal's, as are the sizes of the errors in the later notes, though their warnings about the method hold for the layer too."], "caution": "Some of these results are doubtful; see the notes after them.", "values": {"exfoliation_energy_meV_per_Å2": 18.7, "exfoliation_energy_meV_per_atom": 44, "layer_band_gap_eV": 2.3, "layer_gap_is_direct": false, "layer_least_direct_gap_eV": 3.07, "layer_valence_top_at": "k = (0.5, 0)", "layer_conduction_bottom_at": "Γ", "layer_band_gap_hse06_eV": 2.92, "layer_ionisation_energy_eV": 5.59, "layer_electron_affinity_eV": 3.3, "layer_magnetic_order": "none", "layer_thickness_between_outermost_nuclei_Å": 5.5, "layer_strain_when_freed_percent": {"least": -3.3, "greatest": 1.7}, "layer_spacing_in_the_crystal_Å": 6.92, "shortest_contact_between_layers_Å": 2.84}, "structure": {"free_layer": {"layer_group_in_its_standard_setting": "c2/m11", "cell": {"a": 3.642, "b": 6.623, "gamma": 105.96}, "columns": ["element", "x", "y", "height_Å"], "atoms": [["Cd", 0.1384, 0.2769, -0.599], ["Cd", 0.8616, 0.7231, 0.599], ["In", 0.4396, 0.8791, -2.752], ["In", 0.5604, 0.1209, 2.752], ["F", 0.615, 0.23, -1.876], ["F", 0.9653, 0.9305, -1.26], ["F", 0.3129, 0.6259, -0.768], ["F", 0.6871, 0.3741, 0.768], ["F", 0.0348, 0.0695, 1.26], ["F", 0.385, 0.7701, 1.876]], "relaxed_in": "r²SCAN+rVV10"}, "bulk_crystal": {"cell": {"a": 13.164, "b": 3.582, "c": 7.438, "beta": 111.46}, "sites": [["Cd", "4i", 0.1238, 0, 0.4272], ["In", "4i", 0.368, 0, 0.0901], ["F", "4i", 0.067, 0, 0.6817], ["F", "4i", 0.2861, 0, 0.3864], ["F", "4i", 0.4363, 0, 0.7693]], "relaxed_in": "r²SCAN+rVV10", "starting_structure": "a calculated one from the Alexandria database"}}, "ground_state": {"method": "r²SCAN+rVV10", "program": "dft", "energy_above_hull_meV_per_atom": 56, "magnetic_order": "none"}, "notes_on_the_results": {"notes": ["Where the edges lie is less sure than the gap, since other valleys may come close.", "In HSE06, by the DFT code, at the same positions and without spin–orbit coupling, the layer's gap is 2.92 eV, indirect by 0.53 eV. The crystal's gap in HSE06 is 1.49 eV.", "The shortest contact between the crystal's layers is In–F, which may be partly a chemical bond, unlike those in the van der Waals crystals of our tests.", "The remaining notes are on the crystal's structure and ground state.", "At its size, the gap in r²SCAN+rVV10 is typically 20 to 40% too narrow, by our tests, and can be under half the real one."]}, "run_times": {"this_property": ["r²SCAN+rVV10 single point, 10 runs (10 atoms, 270 k-points): 12 to 20 s each on 16 vCPUs (Intel Xeon), summing to 2.6 min.", "r²SCAN+rVV10 single point, 2 runs (10 atoms, cell with vacuum): 21 s (28 k-points) and 37 s (45 k-points) on 4 vCPUs (Intel Xeon).", "r²SCAN+rVV10 relaxation in a fixed cell, 5 runs (10 atoms, 45 k-points, cell with vacuum): from 12 s (4 steps) to 17 s (5 steps) on 16 vCPUs (Intel Xeon), summing to 74 s.", "r²SCAN+rVV10 single point with band energies, 2 runs (10 atoms, 28 k-points, cell with vacuum): 13 s (bands at 61 k-points) and 17 s (bands at 34 k-points) on 16 vCPUs (Intel Xeon).", "HSE06 single point with band energies, 2 runs (10 atoms, bands at 3 k-points): 32 s (20 k-points) and 61 s (108 k-points) on 16 vCPUs (Intel Xeon).", "Together these used 98 vCPU-minutes."]}}